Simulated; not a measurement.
{"formula": "Nb4FeCo", "space_group": "I422", "property": "Bader charges", "method": {"name": "r²SCAN, with Bader's analysis of the density", "program": "our DFT code", "known_error": "In our tests on over 100 crystals, our DFT code's and VASP's mean charges of an element differed by 0.01 e in the median, and by about 0.3 e at most, in perchlorates, where our DFT code's match a calculation with all the electrons."}, "notes": ["A Bader charge is not an oxidation state: in a salt it's usually smaller, and in an alloy it also counts how the atoms share the space.", "Our own script averages the atoms' charges, and gives any maximum of the density on a bond between two like atoms of a non-metal or metalloid to those atoms.", "Electrons between the atoms, as in an electride, count as an atom's unless the density has a maximum there.", "The remaining notes are on the crystal's structure and ground state.", "r²SCAN puts the magnetic metals Cr, Fe and Co too low in energy beside many of their compounds, so one that has been made can seem unstable, most of all where that element is among its competing phases.", "r²SCAN can give a metal moments that are too large, or that the real one lacks, and can choose the wrong order."], "structure": {"cell": {"a": 6.199, "c": 4.915}, "sites": [["Nb", "8j", 0.3401, 0.8401, 0.25], ["Fe", "2a", 0, 0, 0], ["Co", "2b", 0, 0, 0.5]], "relaxed_in": "r²SCAN", "starting_structure": "a calculated one from the Alexandria database"}, "values": {"mean_charges_e": {"Nb": 0.55, "Fe": -0.97, "Co": -1.22}, "mean_basin_volumes_Å3": {"Nb": 16.3, "Fe": 14.5, "Co": 14.8}}, "ground_state": {"method": "r²SCAN", "program": "our DFT code", "energy_above_hull_meV_per_atom": 73, "magnetic_order": "antiferromagnetic"}, "run_times": {"this_property": ["Our DFT code, r²SCAN single point with Bader charges (12 atoms, 448 k-points, spin-polarised): 43 s on 16 vCPUs (AMD EPYC)."]}}